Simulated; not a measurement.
{"formula": "La2AgAl5", "space_group": "Cmcm", "property": "plasma frequency and Fermi velocity", "method": {"name": "r²SCAN", "program": "The DFT code and BoltzTraP2 26.3.1", "known_error": "In our tests on 28 metals, its plasma frequencies missed the measured ones by 13% in the median and were mostly too high, most of all in the magnets Fe and FeSn, at 1.7 and 2.6 times the measured."}, "notes": ["BoltzTraP2 interpolated the bands from 1848 irreducible k-points. The sums over the Fermi surface are at 300 K, without spin–orbit coupling. The plasma frequency is Drude's, unscreened. All electrons are taken to have one mean free path λ, which isn't calculated. Correlations that make electrons heavier are left out."], "structure": {"cell": {"a": 4.505, "b": 17.1, "c": 9.298}, "sites": [["La", "4a", 0, 0, 0], ["La", "4c", 0, 0.2029, 0.25], ["Ag", "4c", 0, 0.556, 0.25], ["Al", "4c", 0, 0.4042, 0.25], ["Al", "8f", 0, 0.1862, 0.6083], ["Al", "8f", 0, 0.3533, 0.5221]], "relaxed_in": "r²SCAN", "starting_structure": "a calculated one from the Alexandria database"}, "values": {"plasma_frequency_eV": 2.64, "rms_fermi_velocity_1e5_m_per_s": 3.33, "resistivity_times_mean_free_path_1e-16_ohm_m2": 25.5, "lowest_plasma_frequency_eV": 1.73, "highest_plasma_frequency_eV": 3.08, "resistivity_times_mean_free_path_along_best_axis_1e-16_ohm_m2": 18.5, "resistivity_times_mean_free_path_along_worst_axis_1e-16_ohm_m2": 51.4}, "ground_state": {"method": "r²SCAN", "program": "dft", "energy_above_hull_meV_per_atom": 80, "magnetic_order": "none"}, "notes_on_the_results": {"notes": ["The plasma frequency is 3.08 eV along a, 2.90 along c and 1.73 along b, with a root mean square of 2.64. On their own k-mesh, these sums have 0.54 states per eV and atom at the Fermi level.", "The resistivity times λ is 18.5 × 10⁻¹⁶ Ω m² along a, 22.5 along c and 51.4 along b, with a harmonic mean of 25.5."]}, "run_times": {"this_property": ["r²SCAN single point with band energies, 10 runs (16 atoms, 144 k-points): from 13 s (bands at 56 k-points) to 55 s (bands at 924 k-points) on 16 vCPUs (AMD EPYC), summing to 4.9 min.", "BoltzTraP2, band interpolation and Boltzmann transport, 5 runs (16 atoms, 8 bands): from 3 s (56 irreducible k-points) to 15 s (1,848 irreducible k-points) on 4 vCPUs (AMD EPYC), summing to 28 s.", "Together these used 81 vCPU-minutes."]}}